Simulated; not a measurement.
{"formula": "IrSi3As2", "space_group": "P1", "property": "piezoelectric response", "method": {"name": "r²SCAN, from the Berry phases and stresses of strained cells, the Born charges and the vibrations at Γ, at 0 K", "program": "dft", "known_error": "In our tests of r²SCAN on three crystals like wurtzite, d₃₃ was 2 to 20% from the measured one, and a soft crystal's coefficients, or those whose electrons' and atoms' parts largely cancel, can be much further off."}, "notes": ["The coefficients are the independent ones of one domain, in Voigt's notation, with x along a and y in the plane of a and b. e is for a held strain, and d for a free crystal. Both change sign in the inverted crystal.", "The values leave out spin–orbit coupling."], "caution": "Some of these results are doubtful; see the notes after them.", "structure": {"cell": {"a": 5.238, "b": 5.674, "c": 7.8, "alpha": 95.21, "beta": 93.18, "gamma": 109.23}, "sites": [["Ir", "1a", 0, 0, 0], ["Ir", "1a", 0.1196, 0.2443, 0.3828], ["Si", "1a", 0.1813, 0.7379, 0.8231], ["Si", "1a", 0.3413, 0.0176, 0.2135], ["Si", "1a", 0.4602, 0.2862, 0.6214], ["Si", "1a", 0.7108, 0.6155, 0.0764], ["Si", "1a", 0.7798, 0.2522, 0.1608], ["Si", "1a", 0.8189, 0.8866, 0.481], ["As", "1a", 0.3138, 0.3953, 0.891], ["As", "1a", 0.428, 0.6596, 0.2976], ["As", "1a", 0.6249, 0.975, 0.7415], ["As", "1a", 0.9145, 0.5299, 0.5617]], "relaxed_in": "r²SCAN", "starting_structure": "a calculated one from the Alexandria database"}, "values": {"largest_longitudinal_e_C_per_m2": 0.23, "largest_longitudinal_d_pC_per_N": 0.8, "largest_shear_d_pC_per_N": 1.3, "size_of_hydrostatic_d_pC_per_N": 0.6, "largest_longitudinal_g_mV_m_per_N": 4.9, "largest_thickness_coupling_k2_percent": 0.1, "largest_shear_thickness_coupling_k2_percent": 0.1, "largest_clamped_film_e31f_C_per_m2": 0.17, "largest_harvesting_figure_GPa": 0.17, "e_C_per_m2": {"e11": -0.12, "e12": -0.13, "e13": 0.0, "e14": 0.06, "e15": 0.0, "e16": -0.06, "e21": 0.08, "e22": -0.14, "e23": 0.05, "e24": 0.07, "e25": 0.0, "e26": -0.05, "e31": -0.11, "e32": 0.02, "e33": 0.0, "e34": -0.04, "e35": 0.02, "e36": 0.04}, "d_pC_per_N": {"d11": -0.6, "d12": -0.3, "d13": 0.3, "d14": 0.5, "d15": 0.0, "d16": -0.5, "d21": 0.4, "d22": -0.6, "d23": 0.2, "d24": 0.5, "d25": -0.1, "d26": -0.3, "d31": -0.6, "d32": 0.2, "d33": 0.3, "d34": -0.3, "d35": 0.1, "d36": 0.2}}, "ground_state": {"method": "r²SCAN", "program": "dft", "energy_above_hull_meV_per_atom": 75, "magnetic_order": "none"}, "notes_on_the_results": {"notes": ["Elastic constants, with the atoms free and no field: C₁₁ = 228, C₁₂ = 80.3, C₁₃ = 88.0, C₂₂ = 272, C₂₃ = 53.9, C₃₃ = 190, C₄₄ = 76.4, C₅₅ = 103 and C₆₆ = 105 GPa, among others.", "The longitudinal e is largest in size along (x, y, z) = (0.44, 0.86, −0.25), at −0.23 C/m². Of that, −0.62 comes from the electrons with the atoms held, and +0.39 from the atoms' shifts.", "A plate's most nearly longitudinal thickness vibration has a coupling k² of up to 0.1%, with the plate's normal along (x, y, z) = (0.58, 0.79, −0.18). Along it, the static permittivity with the cell held is 18.3, and the stiffness against stretching is 303 GPa. A shear thickness vibration's k² is up to 0.1%, with the normal along (x, y, z) = (−0.69, −0.30, 0.66). Its motion is along (x, y, z) = (−0.28, 0.92, 0.28), with an e of 0.14 C/m² in size and a stiffness at zero field of 127 GPa. The static permittivity along that normal is 18.9.", "In a film that its substrate holds in the plane, the transverse coefficient e₃₁,f, which is the charge on its faces for a stretch in the plane, is up to 0.17 C/m² in size, with the film's normal along (x, y, z) = (0.06, −0.73, 0.68). With that normal, e₃₁,f is −0.17 C/m² for a stretch along (x, y, z) = (0.93, −0.21, −0.31), against −0.04 for one across that. Of the −0.17, −0.21 comes from the electrons with the atoms held, and +0.04 from the atoms' shifts. The harvesting figure e₃₁,f²/ε is up to 0.17 GPa, with the normal along (x, y, z) = (0.00, −0.79, 0.62), where the film's relative permittivity is 19.8.", "In size, the largest longitudinal d is 0.8 pC/N, along (x, y, z) = (0.28, 0.91, −0.30). The largest voltage coefficient g of a plate with electrodes on its faces, which is d over the free crystal's permittivity, both along its normal, is 4.9 mV m/N, along (x, y, z) = (0.32, 0.90, −0.29). The largest shear coefficient of any cut is 1.3 pC/N in size, with the field along (x, y, z) = (0.73, 0.00, 0.68), and the shear in a plane that contains the field. The hydrostatic coefficient, which is the polarisation that an equal pressure on all sides gives, is 0.6 pC/N in size.", "The electrons' and the atoms' parts largely cancel, so e and the figures that follow from it are rough.", "A run warned that its k-mesh is coarse for the Berry phase, since the states at two neighbouring points overlap by only 0.75. So e and the figures that follow from it may be off, by an amount that we haven't tested.", "The remaining notes are on the crystal's structure and ground state.", "At its size, the gap in r²SCAN is typically 20 to 40% too narrow, by our tests, and can be under half the real one."]}, "run_times": {"this_property": ["r²SCAN DFPT Γ-point phonons, permittivity and Born charges with their ground state (12 atoms, 120 k-points, 432-point k-mesh for the density and further k-points of its own for the field's response): 8.8 min on 16 vCPUs (Intel Xeon).", "r²SCAN single point with Berry-phase polarisation, 13 runs (12 atoms, 210 k-points): 19 to 42 s each on 16 vCPUs (Intel Xeon), summing to 5.6 min.", "Together these used 3.8 vCPU-hours."]}}